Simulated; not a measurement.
{"formula": "Ag3In2(PO4)3", "space_group": "C2/c", "property": "surface energy and band edges", "of": {"face": "(0 1 0)", "termination": "half a plane of Ag4O4, with 2 O at 0.92 Å beneath it as cut"}, "method": {"name": "r²SCAN on a slab, with HSE06 for the band edges that are marked so", "program": "dft", "known_error": "In our tests on ten faces, ionisation energies were on average 0.4 eV off in HSE06 and 0.8 in r²SCAN, and up to 1.1 and 1.7 too low (MgO), and seven faces' affinities 0.3 and 0.4 eV off on average, and up to 0.9 and 1.2; the surface energy is untested."}, "notes": ["The cut leaves half of one plane on each side, and a face that ends in a whole plane can have very different values.", "The cut breaks 18.3 Ag–O (2.40 to 2.88 Å) and 5.2 In–O (2.15 Å) bonds per nm², for the two new faces together.", "The slab is bare and stoichiometric. A learned potential (PET-OMat) chose its cut and starting positions, from which r²SCAN relaxed it, with its middle held. A reconstruction may have been missed.", "The remaining notes are on the crystal's structure and ground state.", "r²SCAN puts Cu's and Ag's filled d levels too high, so such a compound's gap is typically 0.8 to 1.5 eV too narrow, and can close."], "caution": "Some of these results are doubtful; see the notes after them.", "values": {"surface_energy_J_per_m2": 0.81, "ionisation_energy_eV": 6.59, "electron_affinity_eV": 4.91, "ionisation_energy_hse06_eV": 7.56, "electron_affinity_hse06_eV": 4.57, "gap_at_face_eV": 1.67, "tensile_surface_stress_averaged_over_directions_N_per_m": 0.8, "outer_atoms_move_out_from_slab_middle_A": {"Ag": {"least": -0.3, "greatest": -0.17}, "O": -0.25}}, "structure": {"cell": {"a": 12.635, "b": 12.875, "c": 6.621, "beta": 113.61}, "sites": [["Ag", "4a", 0, 0, 0], ["Ag", "4e", 0, 0.2188, 0.25], ["Ag", "4e", 0, 0.4976, 0.25], ["In", "8f", 0.2276, 0.3439, 0.1533], ["P", "4e", 0, 0.7695, 0.25], ["P", "8f", 0.2401, 0.3986, 0.6371], ["O", "8f", 0.0522, 0.3009, 0.9555], ["O", "8f", 0.0904, 0.1583, 0.7203], ["O", "8f", 0.1386, 0.0727, 0.3344], ["O", "8f", 0.1684, 0.4984, 0.6298], ["O", "8f", 0.1758, 0.3383, 0.4205], ["O", "8f", 0.241, 0.329, 0.8307]], "relaxed_in": "r²SCAN", "starting_structure": "a calculated one from the Materials Project", "slab": {"atoms": 120, "thickness_A": 19.3, "surface_cell": {"a": 6.62, "b": 11.68, "gamma": 97.7}}}, "ground_state": {"method": "r²SCAN", "program": "dft", "energy_above_hull_meV_per_atom": 0, "magnetic_order": "none"}, "notes_on_the_results": {"notes": ["Relaxing moves Ag atoms by up to 1.7 Å, so the values are of a face that has rearranged, and may no longer end as it was cut."]}, "run_times": {"this_property": ["The learned potential PET-OMat, first guess at the structure, which DFT may not use (40 atoms): 14 s on 4 vCPUs (AMD EPYC).", "The learned potential PET-OMat, screening and relaxations of candidate slabs, 4 runs: from 3.1 min (at most 128 atoms, 1 face) to 18 min (at most 128 atoms, 12 faces) on 16 vCPUs, summing to 39 min.", "r²SCAN single point, 10 runs: from 11 s (40 atoms, 36 k-points) to 1.8 min (120 atoms, 8 k-points, cell with vacuum) on 16 vCPUs, summing to 7.4 min.", "r²SCAN single point (80 atoms, 2 k-points, cell with vacuum): 35 s on 4 vCPUs (AMD EPYC).", "r²SCAN relaxation in a fixed cell, 5 runs (6 k-points, cell with vacuum): from 38 s (80 atoms, 6 steps) to 1.8 min (120 atoms, 7 steps) on 16 vCPUs (AMD EPYC), summing to 5.8 min.", "r²SCAN single point with band energies, 3 runs: from 10 s (40 atoms, 24 k-points, bands at 1 k-point) to 2.7 min (120 atoms, 8 k-points, bands at 17 k-points, cell with vacuum) on 16 vCPUs, summing to 5.5 min.", "r²SCAN single point with band energies (40 atoms, 18 k-points, bands at 1 k-point): 18 s on 4 vCPUs (Intel Xeon).", "HSE06 single point with band energies (40 atoms, 24 k-points, bands at 1 k-point): 34 s on 32 vCPUs (AMD EPYC).", "HSE06 single point, 2 runs (80 atoms, cell with vacuum): 63 s (2 k-points) and 2.1 min (4 k-points) on 16 vCPUs.", "Together these used 17 vCPU-hours.", "These runs were for 3 cuts of its faces together."]}}